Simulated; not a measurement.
{"formula": "BaY2S4", "space_group": "Pnma", "property": "surface energy and band edges", "of": {"face": "(1 0 1)", "terminations": ["S, with Y at 1.83 Å beneath it as cut", "S, with S at 0.41 Å, Y at 0.55 Å, S at 0.84 Å and S at 1.28 Å beneath it as cut"]}, "method": {"name": "r²SCAN+rVV10 on a slab", "program": "dft"}, "notes": ["Those differ slightly, which adds to the error of any difference between the runs, and can by itself fail a check.", "The cut isn't flat, but goes round some atoms.", "The cut breaks 10.5 Ba–S (3.18 to 3.37 Å) and 5.2 Y–S (2.76 Å) bonds per nm², for the two new faces together.", "The slab's two sides differ, so its energy and stress are their means, and any pair of numbers is in the order of the terminations.", "The slab is bare and stoichiometric. A learned potential (PET-OMat) chose its cut and starting positions, from which r²SCAN+rVV10 relaxed it, with its middle held.", "The remaining notes are on the crystal's structure and ground state.", "The gap in r²SCAN+rVV10 is typically 20 to 30% too narrow, by our tests."], "caution": "Some of these results are doubtful; see the notes after them.", "values": {"mean_surface_energy_J_per_m2": null, "ionisation_energy_eV": null, "electron_affinity_eV": null}, "structure": {"cell": {"a": 12.217, "b": 4.031, "c": 14.492}, "sites": [["Ba", "4c", 0.2424, 0.25, 0.1618], ["Y", "4c", 0.0678, 0.25, 0.3916], ["Y", "4c", 0.0788, 0.25, 0.8984], ["S", "4c", 0.0818, 0.25, 0.5774], ["S", "4c", 0.2925, 0.25, 0.8358], ["S", "4c", 0.3748, 0.25, 0.5234], ["S", "4c", 0.478, 0.25, 0.283]], "relaxed_in": "r²SCAN+rVV10", "starting_structure": "a calculated one from the Materials Project", "slab": {"atoms": 84, "thickness_A": 28.0, "surface_cell": {"a": 4.03, "b": 18.95, "gamma": 90.0}}}, "ground_state": {"method": "r²SCAN+rVV10", "program": "dft", "energy_above_hull_meV_per_atom": 0, "magnetic_order": "none"}, "notes_on_the_results": {"notes": ["More than 3.5 Å below the face, neighbouring atoms move 0.5 Å against each other as the slab relaxes, so it may no longer be a piece of this crystal. So its figures are unreliable, and none is given as a value."], "on_the_method": {"known_error": "None applies, since it gives no value."}}, "run_times": {"this_property": ["The learned potential PET-OMat, first guess at the structure, which DFT may not use (28 atoms): 6 s on 4 vCPUs (Intel Xeon).", "The learned potential PET-OMat, screening and relaxations of candidate slabs, 3 runs (at most 128 atoms): from 36 s (1 face) to 3.8 min (13 faces) on 16 vCPUs (Intel Xeon), summing to 6.2 min.", "r²SCAN+rVV10 relaxation in a fixed cell, 6 runs (cell with vacuum): from 26 s (28 atoms, 8 k-points, 5 steps) to 97 s (84 atoms, 4 k-points, 7 steps) on 16 vCPUs (AMD EPYC), summing to 5.1 min.", "r²SCAN+rVV10 single point, 7 runs: from 10 s (28 atoms, 30 k-points) to 91 s (84 atoms, 10 k-points, cell with vacuum) on 16 vCPUs (AMD EPYC), summing to 5.6 min.", "r²SCAN+rVV10 single point, 5 runs (28 atoms): from 16 s (3 k-points, cell with vacuum) to 43 s (10 k-points, cell with vacuum) on 4 vCPUs (AMD EPYC), summing to 2.4 min.", "r²SCAN+rVV10 single point with band energies, 3 runs (10 k-points, cell with vacuum): from 77 s (56 atoms, bands at 21 k-points) to 2.6 min (84 atoms, bands at 15 k-points) on 16 vCPUs (AMD EPYC), summing to 5.7 min.", "r²SCAN+rVV10 single point with band energies (28 atoms, 12 k-points, bands at 1 k-point): 20 s on 4 vCPUs (AMD EPYC).", "HSE06 single point (28 atoms, 12 k-points): 24 s on 32 vCPUs (AMD EPYC).", "HSE06 single point, 2 runs (28 atoms, 3 k-points, cell with vacuum): 1.9 to 2.3 min each on 16 vCPUs (AMD EPYC).", "Together these used 7.5 vCPU-hours.", "These runs were for 3 cuts of its faces together."]}}